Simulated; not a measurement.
{"formula": "Sr3Ag4Zn4", "space_group": "Immm", "property": "Bader charges", "method": {"name": "r²SCAN, with Bader's analysis of the density", "program": "our DFT code", "known_error": "In our tests on over 100 crystals, our DFT code's and VASP's mean charges of an element differed by 0.01 e in the median, and by about 0.3 e at most, in perchlorates, where our DFT code's match a calculation with all the electrons."}, "notes": ["Sites are numbered by element in the order of the structure's list, and are given only where an element's atoms differ by 0.05 e or more.", "A Bader charge is not an oxidation state: in a salt it's usually smaller, and in an alloy it also counts how the atoms share the space.", "Our own script averages the atoms' charges, and gives any maximum of the density on a bond between two like atoms of a non-metal or metalloid to those atoms.", "Electrons between the atoms, as in an electride, count as an atom's unless the density has a maximum there."], "caution": "The crystal's structure or ground state is in some doubt; see the notes after the results.", "structure": {"cell": {"a": 4.347, "b": 4.536, "c": 26.951}, "sites": [["Sr", "2a", 0, 0, 0], ["Sr", "4j", 0.5, 0, 0.3504], ["Ag", "4i", 0, 0, 0.4482], ["Ag", "4j", 0.5, 0, 0.1966], ["Zn", "4i", 0, 0, 0.2508], ["Zn", "4j", 0.5, 0, 0.0995]], "relaxed_in": "r²SCAN", "starting_structure": "a calculated one from the Alexandria database"}, "values": {"mean_charges_e": {"Sr": 1.39, "Ag": -0.84, "Zn": -0.2}, "charges_of_unlike_sites_e": {"Ag1": -0.87, "Ag2": -0.82, "Zn1": -0.02, "Zn2": -0.38}, "mean_basin_volumes_Å3": {"Sr": 20.7, "Ag": 28.9, "Zn": 22.1}}, "ground_state": {"method": "r²SCAN", "program": "our DFT code", "energy_above_hull_meV_per_atom": 40, "magnetic_order": "none"}, "notes_on_the_results": {"notes": ["The remaining notes are on the crystal's structure and ground state.", "Another structure of this formula, one from Alexandria in space group Immm too but with its atoms arranged differently, lies 6 meV per atom below the crystal."]}, "run_times": {"this_property": ["Our DFT code, r²SCAN single point with Bader charges (11 atoms, 432 k-points): 17 s on 16 vCPUs (AMD EPYC)."]}}